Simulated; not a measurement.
{"formula": "La4ZrAs5", "space_group": "I4", "property": "Bader charges", "method": {"name": "r²SCAN+rVV10, with Bader's analysis of the density", "program": "our DFT code", "known_error": "In our tests on over 100 crystals, our DFT code's and VASP's mean charges of an element differed by 0.01 e in the median, and by about 0.3 e at most, in perchlorates, where our DFT code's match a calculation with all the electrons."}, "notes": ["A Bader charge is not an oxidation state: in a salt it's usually smaller, and in an alloy it also counts how the atoms share the space.", "Our own script averages the atoms' charges, and gives any maximum of the density on a bond between two like atoms of a non-metal or metalloid to those atoms.", "Electrons between the atoms, as in an electride, count as an atom's unless the density has a maximum there."], "values": {"mean_charges_e": {"La": 1.62, "Zr": 1.79, "As": -1.65}, "mean_basin_volumes_Å3": {"La": 22.5, "Zr": 16.4, "As": 33.1}}, "structure": {"cell": {"a": 9.491, "c": 6.039}, "sites": [["La", "8c", 0.0959, 0.2999, 0], ["Zr", "2a", 0, 0, 0.494], ["As", "2a", 0, 0, 0.0051], ["As", "8c", 0.0946, 0.2814, 0.4998]], "relaxed_in": "r²SCAN+rVV10", "starting_structure": "a calculated one from the Alexandria database"}, "ground_state": {"method": "r²SCAN+rVV10", "program": "our DFT code", "energy_above_hull_meV_per_atom": 56, "magnetic_order": "none"}, "run_times": {"this_property": ["Our DFT code, r²SCAN+rVV10 single point with Bader charges (10 atoms, 320 k-points): 23 s on 16 vCPUs (AMD EPYC)."]}}